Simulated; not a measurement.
{"formula": "YZr2Cu", "space_group": "P4mm", "property": "electric field gradients and quadrupole couplings", "method": {"name": "r²SCAN", "program": "dft", "known_error": "In our tests on 74 crystals, 83 quadrupole couplings of various elements lay typically 10% from the measured ones, and within 25% four times in five, though small ones can be far off."}, "notes": ["The gradients are for atoms at rest. Vzz is the tensor's principal value of largest size. A coupling is the size of eQVzz/h, for the isotope's tabulated quadrupole moment Q (Stone, IAEA, INDC(NDS)-0833, 2021). A site's number counts its element's sites in the structure's order."], "caution": "Some of these results are doubtful; see the notes after them.", "structure": {"cell": {"a": 3.293, "c": 8.246}, "sites": [["Y", "1a", 0, 0, 0], ["Zr", "1a", 0, 0, 0.4227], ["Zr", "1b", 0.5, 0.5, 0.6761], ["Cu", "1b", 0.5, 0.5, 0.2372]], "relaxed_in": "r²SCAN", "starting_structure": "a calculated one from the Alexandria database"}, "values": {"sites": {"Y": {"Vzz_1e21_V_per_m2": -7.44, "asymmetry": 0.0}, "Zr1": {"Vzz_1e21_V_per_m2": 3.61, "asymmetry": 0.0, "isotope": "91Zr", "quadrupole_coupling_size_MHz": 15.4, "highest_NQR_line_MHz": 4.61}, "Zr2": {"Vzz_1e21_V_per_m2": -1.94, "asymmetry": 0.0, "isotope": "91Zr", "quadrupole_coupling_size_MHz": 8.26, "highest_NQR_line_MHz": 2.48}, "Cu": {"Vzz_1e21_V_per_m2": -2.2, "asymmetry": 0.0, "Vzz_axis": "along c", "isotope": "63Cu", "quadrupole_coupling_size_MHz": 11.7, "highest_NQR_line_MHz": 5.85}}}, "ground_state": {"method": "r²SCAN", "program": "dft", "energy_above_hull_meV_per_atom": 73, "magnetic_order": "none"}, "notes_on_the_results": {"notes": ["By Löwdin's projections, Cu's d orbitals hold 9.67 electrons, and dxy + dx²−y² − (dxz + dyz)/2 − dz² is −0.01, with z along the axis of Vzz. These counts move charge from anions to cations, so they compare only between sites with like neighbours, and to about 0.03 electron. A positive imbalance makes Vzz more positive, but uneven p orbitals, which aren't counted, often outweigh it.", "At Y, Zr1 and Zr2, a coarser mesh of k-points may change the gradient by up to a quarter, or by 0.04 × 10²¹ V/m² where it is small."]}, "run_times": {"this_property": ["r²SCAN single point with electric field gradients (4 atoms, 11,250 k-points): 24 s on 16 vCPUs (AMD EPYC).", "r²SCAN single point with electric field gradients (4 atoms, 4,410 k-points): 36 s on 4 vCPUs (AMD EPYC).", "r²SCAN single point (4 atoms, 2,312 k-points): 30 s on 4 vCPUs (AMD EPYC).", "Together these used 11 vCPU-minutes."]}}